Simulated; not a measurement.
{"formula": "Cr3SeBr7", "space_group": "P3m1", "property": "band gap", "method": {"name": "HSE06, without phonons or spin–orbit coupling", "program": "dft", "known_error": "In our tests on 44 magnetic insulators of 3d metals, HSE06 missed the measured gap, mostly an edge of absorption, by 0.7 eV on average, and was usually too wide."}, "notes": ["The least direct gap is taken within one spin.", "HSE06's band edges were sought on its k-mesh, at points where the ground state's bands lie at or near their edges, and where its own levels pointed to a narrower gap. So a place that symmetry doesn't fix is usually taken from those bands, and is only rough.", "Coordinates of k are in the reciprocal axes of the conventional cell.", "The remaining notes are on the crystal's structure and ground state.", "r²SCAN+U+rVV10 can choose the wrong magnetic order, or give one to a crystal that really has none."], "values": {"band_gap_eV": 2.41, "gap_type": "indirect", "valence_top_at": "Γ", "conduction_bottom_at": "L", "least_direct_gap_eV": 2.64, "least_direct_gap_at": "near k = (0.37, 0.17, 0.05)", "sizes_of_the_largest_moments_within_atomic_spheres_μB": {"Cr": 2.98, "Se": 0.25}}, "structure": {"cell": {"a": 7.299, "c": 6.068}, "sites": [["Cr", "3d", 0.1636, 0.8364, 0], ["Se", "1a", 0, 0, 0.2269], ["Br", "1b", "1/3", "2/3", 0.7516], ["Br", "3d", 0.4959, 0.5041, 0.2305], ["Br", "3d", 0.8378, 0.1622, 0.7618]], "relaxed_in": "r²SCAN+U+rVV10 (U = 1 eV on Cr)", "starting_structure": "a calculated one, made by putting other elements into a structure from the Materials Project or the Crystallography Open Database and relaxing it with the learned potential PET-OMat"}, "ground_state": {"method": "r²SCAN+U+rVV10", "program": "dft", "energy_above_hull_meV_per_atom": 12, "band_gap_eV": 1.67, "magnetic_order": "ferromagnetic"}, "notes_on_the_results": {"notes": ["Both edges belong to the majority spin."]}, "run_times": {"this_property": ["HSE06 single point with band energies (11 atoms, 36 k-points, bands at 5 k-points, spin-polarised): 69 s on 16 vCPUs (AMD EPYC)."]}}